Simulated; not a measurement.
{"defect": "a vacancy of O", "passivant": "2 F", "place": "0.7 Å into the orthorhombic HfO₂ from interface 1, orthorhombic HfO₂(100) under amorphous SiO₂", "stack": "orthorhombic HfO₂(100) on amorphous SiO₂", "series": ["the passivants of one O vacancy (at O137, a vacancy of O) in a stack of orthorhombic HfO₂(100) on amorphous SiO₂, by the passivant", "2 F, at the vacancy that O137 leaves in a stack of orthorhombic HfO₂(100) on amorphous SiO₂, and in stacks of the same bonding, by the share of Zr among Hf and Zr"], "model": "The clean cell has 261 atoms and is 11.3 × 11.3 Å in the plane. It repeats 13 Å of orthorhombic HfO₂ and 13 Å of amorphous SiO₂, with no vacuum. The periodic stack has 13 Å of orthorhombic HfO₂(100), at its own lattice, and 13 Å of amorphous SiO₂, with two abrupt interfaces and no hydrogen. The crystal's longest axis is normal to the interfaces, so it is polarised along them, and not across them. The glass was melted and quenched between the crystal's faces, with springs to keep the crystal whole, on the learned potential NEP89, and then annealed on the learned potential PET-MAD, while a restraint kept the layers from polarising along the normal. This one was chosen from 8 that r²SCAN relaxed, by their energies, gaps, built-in fields and odd coordinations. r²SCAN aged it by keeping whichever of 210 local disturbances lowered it, and relaxed its atoms and its period. It is one model of many possible local structures.", "method": "Plane-wave PAW DFT in our DFT code, with waves that fade out about a cutoff of 510 eV and end at 561, the one k-point (¼, ¼, ¼) and 0.01 eV of Gaussian smearing. The meta-GGA r²SCAN and the screened hybrid HSE06 each relaxed all the atoms, at a fixed lattice. The learned potential PET-MAD, which knows no charge, relaxed 34 starts of the bare defect and 54 with the passivant, and proposed their forms. Rough neutral single points, and then the relaxed states' orbitals, suggested which charges could be stable with the Fermi level between about -0.6 and 6.9 eV on HSE06's scale below. No charge past ±4 was tried, nor past ±2 in a cell that differs from the clean one only by an O atom or an added H. r²SCAN relaxed the likeliest forms, and any that were built by rule, with the charge +2, +1 or 0 when bare and +2, +1, 0, −1 or −2 with the passivant. In each charge that the bare defect or the passivated one held, it also relaxed any new form among the lowest two that another learned potential found from those forms and 32 or more distortions. For the bare and the passivated defect that search had two rounds, whose starts and forms are counted together, repeats included. The second had more and other distortions, and handed up to twice as many forms to r²SCAN. HSE06 relaxed the lowest of them, and further starts. Each charge's lowest state was then solved again with a free spin and a search for lower electronic states. A charge counts only if it stays at the defect, and its periodic images are removed by this study's own solution of Komsa and Pasquarello's model for layered dielectrics. The single points are only of the charges that HSE06 holds. So small a cell can't show a shallow level. A layer's band edges are calculated apart, in the same functional on a k-mesh, and lined up by the potential at its inner atoms. They are the bulk material's, and lack a thin layer's confinement, though a monolayer's are those of the lone sheet. A crystal's have r²SCAN's shift from spin–orbit coupling, which nothing else has, and a glass's lie in the tails of its bands. No energy has vibrations or temperature.", "known_errors": "Against 10 measured activation energies of H₂'s reaction with dangling bonds and of the H's loss, with zero-point terms, HSE06 was 0.35 eV off on average (16% of their size). That missed our marks, but beat predicting no change between like cases. The others' mean misses were: HISS 0.36 eV (17%), r²SCAN 0.39 eV (18%). At the Si and Ge of a channel, its barriers counted from H₂ in the gas were on average 0.33 eV too low (21%), and its energies to free an H atom 0.48 eV too high (18%). Some of the measured barriers count from H₂ dissolved in the oxide, which could move that first error by 0.1 eV (6%) either way. Those are all in Si, SiGe, SiC or SiO₂, and no other material's, passivant's or step's energy was checked. r²SCAN's anharmonic X–H stretches were on average 2.6% from 12 measured ones, some of them on free surfaces. That failed our check, as it did no better between like cases than predicting no change. Against 10 measured levels of dangling bonds at Si and SiC under SiO₂, HSE06 was 0.58 eV off on average (28% of the gap). That failed our check, as it did no better between like cases than predicting no change. On Si its +1/0 levels were on average 0.31 eV too low (28%), and its 0/−1 levels 0.13 eV too high (12%). On SiC those of a C adatom over a second-layer C, which may not be the measured centre, were 2.01 eV too high (62%). Against 46 measured levels of main-group defects in bulk crystals, placed in the middle of such stacks' channels, HSE06 gave a value for 43, and was 0.13 eV off on average (7% of the gap). That missed our marks, but beat predicting no change between like cases. Against 24 measured levels of transition metals placed likewise, HSE06 was 0.18 eV off on average (13% of the gap). That passed our check. Against 9 measured levels in insulators, which are less surely assigned, HSE06 gave a value for 7, and was 0.54 eV off on average (8% of the insulator's calculated gap), mostly too low. That missed our marks, but beat predicting no change between like cases. Against 36 measured valence offsets at insulators, HSE06 was 0.73 eV off on average (36% of their size), mostly too low. That missed our marks, but beat predicting no change between like cases. HSE06's isotropic hyperfine couplings were a median of 22% from 9 measured ones. That missed our marks, but beat predicting no change between like cases. This stack's HSE06 barrier for holes from orthorhombic HfO₂ into amorphous SiO₂, as a mean over its interfaces, is 0.52 eV (52%) under the median of 2 laboratories' measurements. A 4×4 k-mesh moved r²SCAN's formation energies of seven defects by up to 0.03 eV (about 1%) in a stack on Si that is 12 Å wide, and a Si vacancy's by 0.18 eV (about 5%) in one of 11 Å. The search for forms had one round unless the method says two, and it can miss a lower one, above all in a glass. After one round, a harder search put some charge over 0.1 eV lower in r²SCAN in 18 of 70 random defects, by 0.55 eV on average (19% of those formation energies) and up to 1.3. After two, a third round did so in 8 of 50 others, by 0.47 eV on average (23% of those formation energies) and up to 1.0. A state with fewer than two unpaired electrons had our DFT code's light search for lower electronic states, and its standard one lowered none of 180 such states. In 139 defects, VASP's r²SCAN levels on the same structures differed by 0.02 eV on average (0.8% of the first layer's HSE06 gap). In 73 cases drawn at random, a wider search from another seed found a passivated form over 0.1 eV lower in r²SCAN for 21, by up to 3.44 eV (74% of its binding energy). In 69 cases, VASP's r²SCAN binding energy on the same structures differed by 0.03 eV on average (0.5%).", "notes": ["No binding energy is given at the valence edge in HSE06, HISS and r²SCAN. There the passivated cell alone has put two holes into a further bond between the stack's own O atoms, as the oxides of Hf and In can by themselves, so that gain would pass for the passivant's doing. The two cells' effects on the gap may differ for the same reason.", "The lone interstitial: In HSE06's charge −1 it brings the new bonds Hf22–O81, Hf27–F262, Hf32–F262 and Hf38–F262. Charge +1 is lower in part of the gap, with holes in a new bond between two of the stack's anions beside the F.", "With the passivant: In HSE06 these atoms have left their sites in the clean stack, by up to 2.0 Å: in charge +2, O225; in charge +1 and 0, O205. The energies and levels of such a charge include that rearrangement.", "With the passivant: In HSE06's charge +2 the stack's own anions have bonded to each other (O225–O243), which takes two holes. A level that makes such a bond may be the stack's own, and the search reaches it beside only some defects.", "With the passivant: At a level outside the gap of orthorhombic HfO₂, one of the two charges would in time give its carrier to those bands. It stays at the defect here, since this thin cell's gap is wider or its own atoms hold it."], "conventions": "Edges, levels and orbitals count from each functional's own valence edge of orthorhombic HfO₂, where that layer comes nearest to the bare defect, though a lone interstitial inside that layer counts from the edge at its own place. A built-in field makes that edge vary with depth, which moves any energy that changes the charge. A binding energy is what it takes to remove the passivant, and a reaction energy is negative where passivation gives energy off. An energy at an edge or at mid-gap has the Fermi level there in orthorhombic HfO₂, and each defect in its lowest held charge. Atoms keep their numbers in the clean stack, added ones follow those, and z runs across the layers. Each near atom is at its periodic image nearest the defect, so a bond may cross the cell's edge. An IAO charge is an atom's charge in our DFT code's intrinsic atomic orbitals.", "band_edges_eV": {"HSE06": {"orthorhombic HfO₂": {"valence": 0.0, "conduction": 6.03}, "amorphous SiO₂": {"valence": -0.56, "conduction": 6.91}}, "HISS": {"orthorhombic HfO₂": {"valence": 0.0, "conduction": 6.91}, "amorphous SiO₂": {"valence": -0.61, "conduction": 7.94}}, "TASK": {"orthorhombic HfO₂": {"valence": 0.0, "conduction": 5.81}, "amorphous SiO₂": {"valence": -0.56, "conduction": 7.94}}, "r²SCAN": {"orthorhombic HfO₂": {"valence": 0.0, "conduction": 4.89}, "amorphous SiO₂": {"valence": -0.49, "conduction": 5.87}}, "G₀W₀ from HSE06, in the bulk crystal, on HSE06's scale, with no like correction to the defect's levels": {"known_error": "G₀W₀'s edges aren't shown to be better than the hybrids'. It has no vertex terms or vibrations, its gap of Si is 1.41 eV, or 26% over the 1.12 measured at room temperature, and a start from r²SCAN made seven crystals' gaps 6 to 15% narrower.", "orthorhombic HfO₂": {"valence": -0.82, "conduction": 6.08}}}, "binding_energy_eV": {"against 2 free F atoms": {"with both in charge +2": {"HSE06": 5.99, "HISS": 6.22, "r²SCAN": 6.59}, "with both in charge +1": {"HSE06": 8.71, "HISS": 9.02, "r²SCAN": 9.35}, "with both in charge 0": {"HSE06": 11.86, "HISS": 12.15, "r²SCAN": 12.5}, "at mid-gap": {"HSE06": 8.56, "HISS": 8.4, "r²SCAN": 9.66}, "at the conduction edge": {"HSE06": 11.93, "HISS": 12.48, "r²SCAN": 12.5}}, "against 2 separate atoms of interstitial F, as found at one place 4.6 Å into the orthorhombic HfO₂": {"at mid-gap, with that as the fluoride ion": {"HSE06": 3.98, "r²SCAN": 3.88}, "at the conduction edge, with that as the fluoride ion": {"r²SCAN": 1.83}}}, "reaction_energy_at_mid-gap_eV": {"exchanging atoms with F₂ molecules": {"HSE06": -7.01, "HISS": -7.1, "r²SCAN": -7.95}, "from 2 HF, giving off H₂": {"HSE06": -1.2, "HISS": -1.02, "r²SCAN": -2.32}}, "effect on the gap of orthorhombic HfO₂": {"bare, it has a deep level in the gap; with the passivant, it has a deep level in the gap": ["HSE06", "HISS", "TASK", "r²SCAN"]}, "lowest_held_charges_as_the_Fermi_level_rises_through_that_gap": {"bare": {"HSE06": ["+2", "+1", "0"], "HISS": ["+2", "+1", "0"], "TASK": ["+2", "+1", "0"]}, "passivated": {"HSE06": ["+2", "+1", "0", "−2"], "HISS": ["+2", "+1", "0", "−2"], "TASK": ["+2", "+1", "0", "−2"], "r²SCAN": ["+2", "+1", "0"]}}, "charge_transition_levels_eV": {"bare": {"+2/+1": {"HSE06": 4.44, "HISS": 5.06, "TASK": 3.93, "r²SCAN": 3.59}, "+1/0": {"HSE06": 4.89, "HISS": 5.6, "TASK": 4.51, "r²SCAN": 4.13}}, "passivated": {"+2/+1": {"HSE06": 1.71, "HISS": 2.27, "TASK": 0.24, "r²SCAN": 0.82}, "+1/0": {"HSE06": 1.75, "HISS": 2.47, "TASK": 1.17, "r²SCAN": 0.99}, "0/−1, which are never the lowest together in HSE06": {"HSE06": 6.6, "HISS": 7.33, "TASK": 6.48, "r²SCAN": 5.71}, "0/−2": {"HSE06": 6.0, "HISS": 6.74, "TASK": 5.78}, "−1/−2, which are never the lowest together in HSE06": {"HSE06": 5.39, "HISS": 6.16, "TASK": 5.09}}}, "agreement_of_the_functionals": {"spread_of_the_binding_energy_at_mid-gap": "1.26 eV, or 15% of HSE06's binding energy", "all_give_the_reaction_with_the_elements_one_sign": true}, "bare_at_mid-gap_in_HSE06": [{"charge": "+2", "net_spin_moment_mu_B": 0, "atoms": [{"atom": "Hf45", "bonds_angstrom": {"O100": 2.029, "O117": 2.047, "O101": 2.052, "O127": 2.081, "O134": 2.117, "O225": 2.155}, "iao_charge": 1.57, "iao_charge_in_the_clean_stack": 1.51}, {"atom": "Hf49", "bonds_angstrom": {"O229": 1.969, "O132": 2.06, "O126": 2.065, "O115": 2.111, "O106": 2.311, "O250": 2.401, "O205": 2.557}, "iao_charge": 1.62, "iao_charge_in_the_clean_stack": 1.63}], "distances_across_the_defect_angstrom": {"Hf45–Hf49": 3.92}, "new_bonds_angstrom": {"Hf49–O106": 2.31, "Hf49–O250": 2.4}, "largest_move_of_a_host_atom_angstrom": {"within 5 Å": 0.89, "beyond": 0.26}, "localised_orbitals": [{"eV": 5.54, "spin": "both", "filling": 0.0, "share_on_the_near_atoms": 0.71, "largest_shares": {"Hf45": 0.35, "O229": 0.08, "O127": 0.07}}], "included_correction_for_periodic_images_eV": 0.16}], "passivated_in_HSE06": [{"charge": "+2", "net_spin_moment_mu_B": 0, "atoms": [{"atom": "F262", "bonds_angstrom": {"Hf45": 2.072, "Hf49": 2.152}, "bond_angles_degrees": [124.1], "iao_charge": -0.48}, {"atom": "F263", "bonds_angstrom": {"Hf45": 2.056, "Hf46": 2.182}, "bond_angles_degrees": [106.9], "iao_charge": -0.49}, {"atom": "Hf45", "bonds_angstrom": {"O100": 2.023, "F263": 2.056, "F262": 2.072, "O127": 2.079, "O101": 2.099, "O134": 2.123, "O117": 2.133}, "iao_charge": 1.59, "iao_charge_in_the_clean_stack": 1.51}, {"atom": "Hf49", "bonds_angstrom": {"O229": 1.993, "O126": 2.065, "O132": 2.072, "F262": 2.152, "O115": 2.179, "O205": 2.296, "O106": 2.618}, "iao_charge": 1.69, "iao_charge_in_the_clean_stack": 1.63}, {"atom": "O225", "bonds_angstrom": {"O243": 1.44, "Si177": 1.76}, "bond_angles_degrees": [106.3], "iao_charge": -0.41, "iao_charge_in_the_clean_stack": -0.85}, {"atom": "Hf46", "bonds_angstrom": {"O121": 1.988, "O117": 2.038, "O233": 2.064, "O243": 2.079, "O103": 2.181, "F263": 2.182}, "iao_charge": 1.6, "iao_charge_in_the_clean_stack": 1.56}, {"atom": "O98", "bonds_angstrom": {"Hf37": 2.122, "Hf31": 2.126, "Hf42": 2.139}, "bond_angles_degrees": [105.0, 123.6, 130.3], "iao_charge": -0.79, "iao_charge_in_the_clean_stack": -0.8}], "distances_across_the_defect_angstrom": {"Hf45–Hf49": 3.73}, "new_bonds_angstrom": {"Hf45–F262": 2.07, "Hf45–F263": 2.06, "Hf46–F263": 2.18, "Hf49–F262": 2.15, "O225–O243": 1.44}, "broken_bonds_angstrom": {"Hf45–O225": 3.76, "Hf46–O98": 2.89}, "largest_move_of_a_host_atom_angstrom": {"within 5 Å": 1.75, "beyond": 0.3}, "included_correction_for_periodic_images_eV": 0.2}, {"charge": "+1", "net_spin_moment_mu_B": 1, "atoms": [{"atom": "F262", "bonds_angstrom": {"Hf49": 2.101, "Hf43": 2.118}, "bond_angles_degrees": [115.8], "iao_charge": -0.47}, {"atom": "F263", "bonds_angstrom": {"Hf45": 2.053, "Hf49": 2.188}, "bond_angles_degrees": [124.1], "iao_charge": -0.48}, {"atom": "Hf45", "bonds_angstrom": {"F263": 2.053, "O100": 2.053, "O117": 2.088, "O101": 2.108, "O127": 2.12, "O134": 2.151, "O225": 2.19}, "iao_charge": 1.57, "iao_charge_in_the_clean_stack": 1.51}, {"atom": "Hf49", "bonds_angstrom": {"O229": 1.99, "O126": 2.053, "F262": 2.101, "O132": 2.119, "F263": 2.188, "O115": 2.366, "O250": 2.431, "O106": 2.526}, "iao_charge": 1.68, "iao_charge_in_the_clean_stack": 1.63}, {"atom": "O205", "bonds_angstrom": {"Si187": 1.636}, "iao_charge": -0.46, "iao_charge_in_the_clean_stack": -0.86}, {"atom": "Hf43", "bonds_angstrom": {"O147": 2.045, "O196": 2.068, "O94": 2.085, "F262": 2.118, "O115": 2.137, "O128": 2.143, "O105": 2.15}, "iao_charge": 1.56, "iao_charge_in_the_clean_stack": 1.52}], "distances_across_the_defect_angstrom": {"Hf45–Hf49": 3.75}, "new_bonds_angstrom": {"Hf43–F262": 2.12, "Hf45–F263": 2.05, "Hf49–O106": 2.53, "Hf49–O250": 2.43, "Hf49–F262": 2.1, "Hf49–F263": 2.19}, "broken_bonds_angstrom": {"Hf43–O205": 3.75, "Hf49–O205": 4.2}, "largest_move_of_a_host_atom_angstrom": {"within 5 Å": 2.05, "beyond": 0.57}, "hirshfeld_spins": {"O205": 0.88}, "hyperfine_couplings_MHz": [{"atom": "O205", "isotope": "O-17", "isotropic": -37.8, "principal_values": [-318.6, 101.1, 104.0]}, {"atom": "F262", "isotope": "F-19", "isotropic": 108.2, "principal_values": [66.6, 66.7, 191.2]}, {"atom": "O239", "isotope": "O-17", "isotropic": -33.8, "principal_values": [-45.0, -28.3, -28.1]}, {"atom": "Si187", "isotope": "Si-29", "isotropic": 42.7, "principal_values": [39.9, 43.5, 44.7]}], "localised_orbitals": [{"eV": 3.25, "spin": "down", "filling": 0.0, "share_on_the_near_atoms": 0.93, "largest_shares": {"O205": 0.83}}], "included_correction_for_periodic_images_eV": 0.04}, {"charge": "0", "net_spin_moment_mu_B": 0, "atoms": [{"atom": "F262", "bonds_angstrom": {"Hf49": 2.047, "Hf43": 2.115}, "bond_angles_degrees": [130.9], "iao_charge": -0.46}, {"atom": "F263", "bonds_angstrom": {"Hf45": 2.078, "Hf49": 2.141}, "bond_angles_degrees": [126.2], "iao_charge": -0.48}, {"atom": "Hf45", "bonds_angstrom": {"O100": 2.071, "O101": 2.077, "F263": 2.078, "O127": 2.088, "O117": 2.095, "O134": 2.195, "O225": 2.211}, "iao_charge": 1.58, "iao_charge_in_the_clean_stack": 1.51}, {"atom": "Hf49", "bonds_angstrom": {"O229": 1.938, "F262": 2.047, "O126": 2.053, "O132": 2.116, "F263": 2.141, "O250": 2.261}, "iao_charge": 1.68, "iao_charge_in_the_clean_stack": 1.63}, {"atom": "Hf43", "bonds_angstrom": {"O196": 2.0, "O147": 2.067, "O94": 2.082, "F262": 2.115, "O115": 2.116, "O105": 2.119, "O128": 2.181}, "iao_charge": 1.52, "iao_charge_in_the_clean_stack": 1.52}, {"atom": "O205", "bonds_angstrom": {"Si187": 1.569, "Si159": 1.76}, "bond_angles_degrees": [146.4], "iao_charge": -0.91, "iao_charge_in_the_clean_stack": -0.86}, {"atom": "O115", "bonds_angstrom": {"Hf34": 2.069, "Hf43": 2.116, "Hf38": 2.133}, "bond_angles_degrees": [100.4, 104.6, 109.7], "iao_charge": -0.79, "iao_charge_in_the_clean_stack": -0.8}], "distances_across_the_defect_angstrom": {"Hf45–Hf49": 3.76}, "new_bonds_angstrom": {"Hf43–F262": 2.12, "Hf45–F263": 2.08, "Hf49–O250": 2.26, "Hf49–F262": 2.05, "Hf49–F263": 2.14, "Si159–O205": 1.76}, "broken_bonds_angstrom": {"Hf43–O205": 3.31, "Hf49–O115": 2.84, "Hf49–O205": 3.97}, "largest_move_of_a_host_atom_angstrom": {"within 5 Å": 1.77, "beyond": 0.47}, "localised_orbitals": [{"eV": 0.73, "spin": "both", "filling": 1.0, "share_on_the_near_atoms": 0.86, "largest_shares": {"O135": 0.61, "O196": 0.17}}], "included_correction_for_periodic_images_eV": 0.0, "near_atoms_angstrom": {"F263": [-0.87, 0.12, -0.14], "Hf49": [0.64, 1.61, 0.11], "F262": [1.76, -0.1, 0.19], "O115": [1.11, -0.1, -2.11], "O229": [-0.11, 1.52, 1.89], "O196": [0.52, -2.44, 0.4], "Hf43": [1.75, -1.82, -1.05], "Si159": [0.12, -2.01, 2.05], "Hf45": [-2.75, 0.41, -0.98], "O126": [-0.51, 2.63, -1.25], "O135": [-1.5, -2.23, 1.42], "O100": [-1.54, 0.5, -2.66], "O105": [0.03, -2.43, -2.13], "Hf50": [-1.37, -2.92, -0.39], "O205": [1.8, -1.53, 2.25], "O127": [-2.64, -1.65, -1.29], "O132": [2.56, 2.15, 0.84], "O244": [-2.49, 0.44, 2.47], "Hf34": [-0.21, -0.82, -3.53], "O225": [-3.02, 1.99, 0.54], "O250": [0.8, 3.82, 0.59], "Si187": [3.26, -1.64, 1.7], "O147": [3.42, -2.21, 0.1], "Hf38": [2.94, 0.47, -3.05], "O134": [-4.29, -0.04, 0.51], "O94": [3.14, -1.6, -2.59], "O130": [4.21, 0.66, -1.25], "O117": [-3.34, 2.13, -2.01], "O199": [4.31, -0.43, 1.48], "O128": [1.97, -3.96, -1.38], "O101": [-4.4, -0.09, -2.14]}}, {"charge": "−1", "net_spin_moment_mu_B": 1, "atoms": [{"atom": "F262", "bonds_angstrom": {"Hf45": 2.076, "Hf49": 2.13}, "bond_angles_degrees": [107.9], "iao_charge": -0.46}, {"atom": "F263", "bonds_angstrom": {"Hf44": 2.082, "Hf49": 2.207}, "bond_angles_degrees": [108.1], "iao_charge": -0.49}, {"atom": "Hf45", "bonds_angstrom": {"F262": 2.076, "O100": 2.092, "O117": 2.124, "O134": 2.138, "O127": 2.163, "O101": 2.183, "O225": 2.246}, "iao_charge": 1.34, "iao_charge_in_the_clean_stack": 1.51}, {"atom": "Hf49", "bonds_angstrom": {"O229": 1.984, "O132": 2.111, "F262": 2.13, "O126": 2.174, "F263": 2.207, "O115": 2.339, "O205": 2.443}, "iao_charge": 1.57, "iao_charge_in_the_clean_stack": 1.63}], "distances_across_the_defect_angstrom": {"Hf45–Hf49": 3.4}, "new_bonds_angstrom": {"Hf44–F263": 2.08, "Hf45–F262": 2.08, "Hf48–O250": 2.18, "Hf49–F262": 2.13, "Hf49–F263": 2.21}, "largest_move_of_a_host_atom_angstrom": {"within 5 Å": 1.01, "beyond": 0.19}, "hirshfeld_spins": {"Hf45": 0.36, "Hf49": 0.28}, "hyperfine_couplings_MHz": [{"atom": "F262", "isotope": "F-19", "isotropic": 19.7, "principal_values": [-27.0, -17.4, 103.3]}, {"atom": "Hf49", "isotope": "Hf-177", "isotropic": 56.5, "principal_values": [43.3, 57.7, 68.5]}, {"atom": "Hf45", "isotope": "Hf-177", "isotropic": 34.9, "principal_values": [21.6, 23.0, 60.1]}, {"atom": "O126", "isotope": "O-17", "isotropic": -21.2, "principal_values": [-35.1, -14.4, -14.0]}], "localised_orbitals": [{"eV": 4.96, "spin": "up", "filling": 1.0, "share_on_the_near_atoms": 0.84, "largest_shares": {"Hf45": 0.3, "Hf49": 0.21, "O126": 0.09, "F262": 0.08}}], "included_correction_for_periodic_images_eV": 0.03}, {"charge": "−2", "net_spin_moment_mu_B": 0, "atoms": [{"atom": "F262", "bonds_angstrom": {"Hf45": 2.064, "Hf49": 2.12}, "bond_angles_degrees": [103.5], "iao_charge": -0.45}, {"atom": "F263", "bonds_angstrom": {"Hf44": 2.068, "Hf49": 2.133}, "bond_angles_degrees": [110.6], "iao_charge": -0.47}, {"atom": "Hf45", "bonds_angstrom": {"F262": 2.064, "O100": 2.081, "O117": 2.116, "O134": 2.146, "O127": 2.188, "O101": 2.199, "O225": 2.291}, "iao_charge": 1.25, "iao_charge_in_the_clean_stack": 1.51}, {"atom": "Hf49", "bonds_angstrom": {"O229": 2.018, "F262": 2.12, "F263": 2.133, "O132": 2.159, "O126": 2.187, "O115": 2.299, "O205": 2.686}, "iao_charge": 1.49, "iao_charge_in_the_clean_stack": 1.63}], "distances_across_the_defect_angstrom": {"Hf45–Hf49": 3.29}, "new_bonds_angstrom": {"Hf33–O126": 2.34, "Hf44–F263": 2.07, "Hf45–F262": 2.06, "Hf48–O250": 2.2, "Hf49–F262": 2.12, "Hf49–F263": 2.13}, "largest_move_of_a_host_atom_angstrom": {"within 5 Å": 1.0, "beyond": 0.18}, "localised_orbitals": [{"eV": 4.43, "spin": "both", "filling": 1.0, "share_on_the_near_atoms": 0.66, "largest_shares": {"Hf45": 0.21, "Hf40": 0.2, "Hf49": 0.18, "O126": 0.07}}], "included_correction_for_periodic_images_eV": 0.06}], "higher_forms_with_the_passivant": {"charge +2": {"r²SCAN": [{"eV_higher": 0.74, "net_spin_moment_mu_B": 0, "new_bonds_angstrom": {"Hf45–F262": 2.04, "Hf45–F263": 2.53, "Hf46–F263": 2.4, "Hf49–F262": 2.19, "Si177–F263": 1.68, "O225–O243": 1.49}, "broken_bonds_angstrom": {"Hf45–O225": 4.58, "Si177–O225": 3.13}}]}, "charge +1": {"HSE06": [{"eV_higher": 0.17, "net_spin_moment_mu_B": 1, "new_bonds_angstrom": {"Hf45–F262": 2.09, "Hf45–F263": 2.03, "Hf46–F263": 2.21, "Hf49–F262": 2.15}, "broken_bonds_angstrom": {"Hf45–O225": 3.78, "Hf46–O98": 3.04}}], "r²SCAN": [{"eV_higher": 0.75, "net_spin_moment_mu_B": 1, "new_bonds_angstrom": {"Hf45–F262": 2.02, "Hf46–F263": 2.28, "Hf49–O106": 2.56, "Hf49–O250": 2.52, "Hf49–F262": 2.19, "Si169–O225": 1.68, "Si177–F263": 1.63}, "broken_bonds_angstrom": {"Hf45–O225": 5.61, "Si169–O242": 2.63, "Si177–O225": 4.12}}, {"eV_higher": 1.06, "net_spin_moment_mu_B": 1, "new_bonds_angstrom": {"Hf44–F263": 2.35, "Hf45–F262": 2.05, "Hf48–O250": 2.1, "Hf49–F262": 2.19, "O145–Si175": 1.91, "Si175–F263": 1.74}, "broken_bonds_angstrom": {"Si175–O250": 2.48}}, {"eV_higher": 1.18, "net_spin_moment_mu_B": 1, "new_bonds_angstrom": {"Hf44–F263": 2.08, "Hf45–F262": 2.06, "Hf48–O250": 2.21, "Hf49–F262": 2.12, "Hf49–F263": 2.27}}]}, "charge 0": {"HSE06": [{"eV_higher": 0.23, "net_spin_moment_mu_B": 0, "new_bonds_angstrom": {"Hf45–F262": 2.1, "Hf45–F263": 2.02, "Hf46–F263": 2.24, "Hf49–F262": 2.15}, "broken_bonds_angstrom": {"Hf45–O225": 3.77, "Hf46–O98": 3.2}}], "r²SCAN": [{"eV_higher": 0.16, "net_spin_moment_mu_B": 0, "new_bonds_angstrom": {"Hf45–F262": 2.1, "Hf45–F263": 2.02, "Hf46–F263": 2.24, "Hf49–F262": 2.16}, "broken_bonds_angstrom": {"Hf45–O225": 3.78, "Hf46–O98": 3.21}}, {"eV_higher": 0.6, "net_spin_moment_mu_B": 0, "new_bonds_angstrom": {"Hf44–F262": 2.1, "Hf45–F263": 2.06, "Hf48–O250": 2.19, "Hf49–F262": 2.23, "Hf49–F263": 2.12}}, {"eV_higher": 0.64, "net_spin_moment_mu_B": 0, "new_bonds_angstrom": {"Hf44–F263": 2.35, "Hf45–F262": 2.04, "Hf48–O250": 2.09, "Hf49–F262": 2.16, "Si175–F263": 1.8}}, {"eV_higher": 0.74, "net_spin_moment_mu_B": 0, "new_bonds_angstrom": {"Hf45–F263": 2.04, "Hf49–O250": 2.35, "Hf49–F263": 2.14, "Hf50–O92": 2.78, "Hf50–F262": 2.23, "O135–Si169": 1.69, "Si159–F262": 1.81}, "broken_bonds_angstrom": {"Hf46–O98": 3.04, "Hf50–O135": 3.11}}, {"eV_higher": 0.82, "net_spin_moment_mu_B": 0, "new_bonds_angstrom": {"Hf33–O126": 2.36, "Hf45–F262": 2.11, "Hf45–F263": 2.14, "Hf49–F262": 2.21, "Hf49–F263": 2.07}}]}}, "charges_tried_and_not_held_with_the_passivant": {"r²SCAN": {"−2": "an electron lay in the stack's own empty states, wholly or in part"}}, "run_times": ["r²SCAN relaxation in our DFT code (261 atoms): 95 s on 16 vCPUs (AMD EPYC).", "search of the defect's forms with the learned potential PET-MAD, 6 runs (260 to 262 atoms): 170 to 624 s each on 16 vCPUs (AMD EPYC).", "r²SCAN single point with a search for lower states in our DFT code (261 atoms): 261 s on 16 vCPUs (AMD EPYC).", "r²SCAN rough single points on the proposed forms in our DFT code, 11 runs (260 to 262 atoms): 97 to 462 s each on 16 vCPUs (AMD EPYC, AMD EPYC 9755, Intel Xeon, Intel Xeon 6975P-C).", "r²SCAN relaxation in our DFT code, 72 runs (260 to 262 atoms): 13 to 41 s each on one H100.", "relaxations with a learned potential, and not DFT, 19 runs (260 to 262 atoms): 4 to 21 s each on one shared H100.", "r²SCAN single point with a search for lower states in our DFT code, 14 runs (260 to 262 atoms): 18 to 30 s each on one H100.", "HSE06 relaxation in our DFT code (261 atoms): 481 s on 32 vCPUs (AMD EPYC).", "HSE06 single point with a search for lower states in our DFT code (261 atoms): 63 s on one H200.", "HSE06 relaxation in our DFT code, 17 runs (260 to 262 atoms): 20 to 70 s each on one H100.", "HSE06 single point with a search for lower states in our DFT code, 10 runs (260 to 262 atoms): 58 to 81 s each on one H100.", "HISS single point with a search for lower states in our DFT code, 8 runs (260 to 262 atoms): 71 to 98 s each on one H100.", "HISS single point with a search for lower states in our DFT code (261 atoms): 75 s on one H200.", "TASK single point with a search for lower states in our DFT code, 8 runs (260 to 262 atoms): 18 to 32 s each on one H100.", "TASK single point with a search for lower states in our DFT code (261 atoms): 414 s on 16 vCPUs (AMD EPYC).", "HSE06 single point with a search for lower states in our DFT code (262 atoms): 1,655 s on 32 vCPUs (AMD EPYC)."]}